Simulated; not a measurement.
{"formula": "BaMn(SO4)2", "space_group": "P321", "property": "relaxed structure and formation energy", "method": {"name": "r²SCAN+U (U = 1.7 eV on Mn)", "program": "dft", "known_error": "On oxides and halides with a U in our tests, it missed measured formation enthalpies by 0.03 eV per atom and volumes by 1% on average. Its competing phases and elements may have used any of our builds. Put on one zero, their energies agreed within 0.13 meV per atom in nine of ten, but about one magnetic run in fifty ended in another state."}, "notes": ["A learned potential took the relaxation's first steps, and DFT finished it. No distortion of lower symmetry was looked for, except any that an order of spins or orbitals brings, so the crystal may be unstable against one.", "The hull is built from a list of measured and predicted phases of these elements, in the same method. Most of those were relaxed by a learned potential and then loosely by DFT, which in a few left the potential's cell as it was.", "The energies of the metals with a U, and of O₂, F₂ and Cl₂, each have a shift that is fitted to measured formation enthalpies.", "A label such as O1 counts that element's sites, in the structure's order.", "The formation energy is relative to bcc Ba, Mn's fitted energy, orthorhombic S₈ and O₂'s fitted energy.", "Our list of phases has no other structure of this formula, so none was compared.", "In our tests on oxides of divalent Mn or Ni, the gap in r²SCAN with a U was mostly too narrow, by up to 1.8 eV.", "r²SCAN+U can choose the wrong magnetic order, or give one to a crystal that really has none."], "caution": "Some of these results are doubtful; see the notes after them.", "structure": {"cell": {"a": 5.106, "c": 7.653}, "sites": [["Ba", "1a", 0, 0, 0], ["Mn", "1b", 0, 0, 0.5], ["S", "2d", "1/3", "2/3", 0.2519], ["O", "2d", "1/3", "2/3", 0.0582], ["O", "6g", 0.112, 0.7527, 0.3128]], "relaxed_in": "r²SCAN+U (U = 1.7 eV on Mn)", "before_relaxation": {"source": "a calculated one, made by putting other elements into a structure from the Materials Project or the Crystallography Open Database and relaxing it with the learned potential PET-OMat", "space_group": "P321", "cell": {"a": 5.253, "c": 7.686}, "sites": [["Ba", "1a", 0, 0, 0], ["Mn", "1b", 0, 0, 0.5], ["S", "2d", "1/3", "2/3", 0.252], ["O", "2d", "1/3", "2/3", 0.0578], ["O", "6g", 0.1493, 0.7909, 0.3131]]}}, "values": {"formation_energy_eV_per_atom": -2.182, "energy_above_hull_meV_per_atom": 18, "band_gap_eV": 5.33, "gap_is_direct": false, "least_direct_gap_eV": 5.44, "density_g_per_cm3": 3.69, "volume_Å3_per_atom": 14.4, "magnetic_order": "ferromagnetic", "kind_of_order_is_decided_in_this_method": false, "net_moment_μB_per_formula_unit": 5.0, "dimensions_of_bonding": 3, "is_polar": false, "nearest_neighbours_Å": {"S–O": 1.48, "Mn–O": 2.17, "Ba–O": 2.89}, "neighbours": {"Ba": "12 O (6 at 2.89 and 6 at 2.98 Å)", "Mn": "6 O at 2.17 Å", "S": "4 O at 1.48 Å", "O1": "1 S at 1.48 Å and 3 Ba at 2.98 Å", "O2": "1 S at 1.48 Å, 1 Mn at 2.17 Å (S–O–Mn 148°) and 1 Ba at 2.89 Å"}, "shortest_distances_of_other_pairs_Å": {"Ba–Mn": 3.83}, "lowest_mixture_of_other_formulas": [{"formula": "BaSO4", "space_group": "Pnma", "share_of_atoms": 0.5, "formation_energy_eV_per_atom": -2.551, "structure_is_from": "the Materials Project"}, {"formula": "MnSO4", "space_group": "Cmcm", "share_of_atoms": 0.5, "formation_energy_eV_per_atom": -1.848, "structure_is_from": "the Materials Project"}], "energy_above_that_mixture_meV_per_atom": 18}, "notes_on_the_results": {"notes": ["The lowest orders that were compared lie within 1 meV per magnetic atom of each other, so in this method the crystal would order only below about 10 K, if at all, unless other pairs of spins couple more strongly.", "Through its 12 O, Ba shares faces with 2 Mn, and edges with 6 Ba and 6 S. Through its 6 O, Mn shares faces with 2 Ba, and corners with 6 S. Through its 4 O, S shares edges with 3 Ba, and corners with 3 Mn.", "The magnetic order is undecided, since the lowest states are too close to rank with confidence.", "The gap depends on the order: in r²SCAN+U and on the same k-points, another state, with opposed spins and no net moment, has a gap that is 0.10 eV wider.", "Occupations of the d shells' natural orbitals, out of 1 for each spin, with U = 1.7 eV on Mn: Mn, majority 1.00 × 3, 0.99 × 2 and minority 0.07 × 2, 0.02 × 3.", "The band gap is indirect, from a point near k = (0, 0.08, 0.39) to Γ. Both edges of the gap belong to the majority spin. The least direct gap within one spin lies at Γ. Here k is in the reciprocal axes of the conventional cell."]}, "run_times": {"relaxation_and_ground_state": ["r²SCAN+U single point, 8 runs (spin-polarised): from 4 s (12 atoms, 36 k-points, light settings) to 57 s (24 atoms, 144 k-points) on 4 vCPUs, summing to 2.7 min.", "r²SCAN+U relaxation (12 atoms, 75 k-points, spin-polarised, 10 steps): 24 s on 4 vCPUs (AMD EPYC 9R45).", "r²SCAN+U single point with band energies, 2 runs (12 atoms, 288 k-points, spin-polarised): 27 s (bands at 19 k-points) and 37 s (bands at 61 k-points) on 4 vCPUs.", "Together these used 17 vCPU-minutes."]}}